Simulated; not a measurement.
{"formula": "H4B2O4", "space_group": "P2_1/c", "property": "relaxed structure and ground state", "method": {"name": "vdW-DF3-opt2", "program": "VASP 6.6.1", "in_general": "The crystal is relaxed with density functional theory in VASP, a plane-wave PAW code, using vdW-DF3-opt2, a nonlocal van der Waals functional, with spin. DFT starts from a learned potential's guess (PET-MAD or PET-OMat) where that lies near the starting structure, and from the starting structure too where the guess goes far. A few collinear magnetic orders are tried wherever a moment survives, and the relaxation keeps the starting symmetry unless such an order lowers it. All this is at 0 K, for perfectly ordered crystals, without zero-point energy, spin–orbit coupling or a Hubbard U. VASP gives the energies, forces and stresses, and our own optimiser moves the atoms and the cell, with the stress corrected for the finite cutoff."}, "notes": ["Its formula, as written here, counts as 2 formula units."], "values": {"volume_Å3_per_atom": 8.62, "density_g_per_cm3": 1.73, "formation_energy_eV_per_atom": -1.427, "band_gap_eV": 4.6, "least_direct_gap_eV": 4.61, "magnetic_order": "none"}, "structure": {"cell": {"a": 7.207, "b": 7.615, "c": 6.918, "beta": 114.81}, "sites": [["H", "4e", 0.0684, 0.1978, 0.0634], ["H", "4e", 0.1997, 0.5675, 0.6961], ["H", "4e", 0.3372, 0.6221, 0.349], ["H", "4e", 0.3766, 0.1576, 0.8799], ["B", "4e", 0.0796, 0.5772, 0.0851], ["B", "4e", 0.4237, 0.0822, 0.4224], ["O", "4e", 0.0532, 0.7441, 0.56], ["O", "4e", 0.2448, 0.0552, 0.2432], ["O", "4e", 0.2509, 0.5236, 0.2593], ["O", "4e", 0.4766, 0.2456, 0.9761]], "relaxed_in": "vdW-DF3-opt2", "starting_structure": "a measured one from the Crystallography Open Database", "before_relaxation": {"space_group": "P2_1/c", "cell": {"a": 7.409, "b": 7.666, "c": 7.042, "beta": 116.04}, "sites": [["H", "4e", 0.048, 0.211, 0.042], ["H", "4e", 0.208, 0.546, 0.708], ["H", "4e", 0.328, 0.605, 0.334], ["H", "4e", 0.392, 0.176, 0.901], ["B", "4e", 0.08, 0.5763, 0.0839], ["B", "4e", 0.4235, 0.0816, 0.4243], ["O", "4e", 0.0537, 0.7468, 0.5591], ["O", "4e", 0.2462, 0.0551, 0.2479], ["O", "4e", 0.2498, 0.5226, 0.2543], ["O", "4e", 0.4758, 0.2485, 0.9797]]}}, "measured": ["Measured at an unlisted temperature: a = 7.409 Å, b = 7.666 Å, c = 7.042 Å and β = 116.04° (Baber et al., New Journal of Chemistry, 2003; COD 7050579). The relaxed volume is 4.1% smaller. In the measured cell, the relaxed fractional coordinates put every atom but H within 0.04 Å of its measured place, and every H within 0.20 Å. A measured place of H is often rough, above all where it was found with X-rays, which hardly see H and put it too near the atom that it is bonded to."], "notes_on_the_results": {"notes": ["Relaxed H₄B₂O₄ (its formula unit is taken as H₂BO₂): space group P2_1/c, 40 atoms in the primitive cell, 8.62 Å³ per atom, 1.73 g/cm³", "Neighbours: H1, H2, H3 and H4 have 1 O at 1.00 to 1.01 Å, and face 1 O at 1.67 to 1.74 Å (O–H···O 162 to 166°). B1 and B2 have 2 O at 1.37 to 1.38 Å (115 to 116° apart) and 1 B at 1.71 to 1.72 Å. O1, O2, O3 and O4 have 1 H at 1.00 to 1.01 Å and 1 B at 1.37 to 1.38 Å.", "The strongest bonds, judged by their lengths, form separate H₄B₂O₄ groups, and the shortest contact between those is H–O at 1.67 Å. Between atoms other than H it is O–O at 2.65 Å.", "DFT ends in this structure both from the starting structure and from a learned potential's guess.", "Formation energy: −1.427 eV per atom, from H₂ molecules, α-rhombohedral B (space group R-3m) and O₂ molecules.", "Magnetism: no moments survive from a start with parallel spins.", "Band gap (vdW-DF3-opt2): 4.60 eV, indirect, from a point near k = (0.17, 0, −0.38) to Γ. The least direct gap is 4.61 eV, at Γ. Here k is in the reciprocal axes of the conventional cell."]}, "run_times": {"this_calculation": ["The learned potential PET-MAD, first guess at the structure, which DFT may not use (40 atoms): 18 s on 4 vCPUs (AMD EPYC).", "VASP, vdW-DF3-opt2 single point, 2 runs (40 atoms, 16 k-points, spin-polarised, light settings): 86 s to 1.9 min each on 32 vCPUs (Intel Xeon).", "The learned potential PET-OMat, finite-difference Hessian to precondition DFT's relaxation, 3 runs (40 atoms): 13 to 24 s each on 4 vCPUs, summing to 57 s.", "VASP, vdW-DF3-opt2 relaxation, 3 runs (40 atoms): from 4.1 min (16 k-points, 5 steps) to 8.6 min (60 k-points, 5 steps) on 32 vCPUs (Intel Xeon), summing to 20 min.", "VASP, vdW-DF3-opt2 single point with band energies (40 atoms, 36 k-points, bands at 104 k-points): 4.8 min on 32 vCPUs (Intel Xeon).", "Together these used 15 vCPU-hours."]}}